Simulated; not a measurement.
{"formula": "Y4NiAg3", "space_group": "P4/mmm", "property": "orbital make-up of the electronic states", "method": {"name": "r²SCAN, with Löwdin's projections of the states", "program": "our DFT code", "known_error": "In our tests on 61 crystals, our DFT code and VASP agreed within 0.05 eV on a centre and 1 point on a share nine times in ten, but another choice of orbitals often changes a share by 10 to 60% of itself, and typically moves a centre by 0.1 eV, or by 0.3 for an early metal's d and 0.7 for a metal's p."}, "notes": ["Our DFT code projects the states on free atoms' orbitals, made orthogonal by Löwdin's method, and our own script averages over energy, so counts and shares are approximate.", "A shell's centre is the mean energy of the middle 80% of its filled states, over all its element's atoms, and its marks are the means around their 10% and 90% points. Its count includes its share of the bonds, so a formally empty shell has one too.", "Energies are from the Fermi level, and states are counted down to −12 eV, or −17 for Y 4d. A shell may have gaps between its marks, so its centre is a mean and needn't be a level. Weight in a distant band can pull a mark far out, and the centre too.", "Densities of states are of both spins, and are converged to about 5%, except beside narrow peaks and in dips. Those at the Fermi level are averaged over about 0.1 eV, so beside a steep edge they take in its tail.", "The rest of the states lies in shells that aren't named, such as most elements' outer s, or in no orbital, as between the atoms. Most metals' empty p shells aren't projected on, so their neighbours' counts and shares take in part of that weight.", "The d shell of Y is wide enough to take in part of the neighbours' states, so its weight in the filled states and at the Fermi level can be too high."], "values": {"filled_shells": {"Y 4d": {"electrons_per_atom": 2.2, "centre_eV": -1.89, "lower_mark_eV": -4.9, "upper_mark_eV": -0.3}, "Ni 3d": {"electrons_per_atom": 8.9, "centre_eV": -1.69, "lower_mark_eV": -2.2, "upper_mark_eV": -1.0}, "Ag 4d": {"electrons_per_atom": 9.7, "centre_eV": -5.26, "lower_mark_eV": -5.6, "upper_mark_eV": -4.7}}, "states_at_the_fermi_level_per_eV_per_atom": 0.65, "mean_states_per_eV_per_atom_in_ranges_from_the_fermi_level": {"−1.5 to 0 eV": 0.65, "−0.3 to 0 eV": 0.77, "0 to 0.3 eV": 0.6, "0 to 1.5 eV": 0.81}, "shares_at_the_fermi_level_percent": {"Y 4d": 60, "Ni 3d": 10, "Ag 4d": 4, "the rest": 26}, "states_at_the_fermi_level_per_eV_per_atom_of_its_element": {"Y 4d": 0.78, "Ni 3d": 0.54, "Ag 4d": 0.063}}, "structure": {"cell": {"a": 3.535, "c": 14.474}, "sites": [["Y", "2g", 0, 0, 0.1116], ["Y", "2g", 0, 0, 0.3712], ["Ni", "1c", 0.5, 0.5, 0], ["Ag", "1d", 0.5, 0.5, 0.5], ["Ag", "2h", 0.5, 0.5, 0.2428]], "relaxed_in": "r²SCAN", "starting_structure": "a calculated one from the Alexandria database"}, "ground_state": {"method": "r²SCAN", "program": "our DFT code", "energy_above_hull_meV_per_atom": 26, "magnetic_order": "none"}, "notes_on_the_results": {"notes": ["Within 1.5 eV of the Fermi level the density of states, per eV and atom and averaged over about 0.1 eV, is highest (1.38) at the lower end of that range. Within 1.5 eV of the Fermi level it is lowest (0.26) at +1.30 eV."]}, "run_times": {"this_property": ["Our DFT code, r²SCAN single point with density of states (8 atoms, 300 k-points, 1,805-point k-mesh for the density of states): 16 s on 16 vCPUs (AMD EPYC)."]}}